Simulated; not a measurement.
{"title": "First ligand exchange, on hydroxylated bixbyite Y₂O₃(111), with 3.1 bridging OH per nm²: MoO₂Cl₂ binds at O–H and loses Cl as HCl", "sort": "first ligand exchange", "process": "Steps of this sort occur in a precursor's half-cycle of atomic layer deposition. These molecules and this surface are one of many combinations that were calculated for comparison, and need not be a working process.", "equation": "O–H* + MoO₂Cl₂ → O–MoO₂Cl* + HCl", "notation": "A star marks what is bound to the surface.", "surface": "hydroxylated bixbyite Y₂O₃(111), with 3.1 bridging OH per nm²", "molecules": ["MoO₂Cl₂, dichlorodioxomolybdenum", "HCl, hydrogen chloride"], "series": [{"series": "on several surfaces: MoO₂Cl₂ binds at X–H and loses Cl as HCl", "what_changes": "the surface", "here": "hydroxylated bixbyite Y₂O₃(111), with 3.1 bridging OH per nm²"}], "method": {"slab": "The slab was cut from the bulk crystal, with 3 trilayers, of which the lowest is held. Water was split on it, at places that were sought with the learned potential PET-MAD and ranked in r²SCAN+rVV10. Its back has the same ending, which is held too. The cell has r²SCAN+rVV10's own lattice constants. For this record DFT relaxed all but the 49 held atoms of the slab's 138 (Y₄₈H₁₂O₇₈), in a periodic cell of 14.97 by 14.97 Å at 120° (1.94 nm²) that is 27.5 Å high.", "dft": "Plane-wave PAW DFT in our DFT code, with a cutoff of 540 eV (around which the plane waves fade out), the Γ point alone, Gaussian smearing of 0.01 eV and a dipole correction. Each gas is one molecule in a box, at the same cutoff. Structures were converged on r²SCAN+rVV10's own forces, to 0.03 eV/Å unless a doubt says otherwise, by our optimiser, in which a learned potential only chooses the next point. Each energy is then a single point with a search for lower electronic states, magnetic ones included. The values in HSE06-D3(BJ), rev-vdW-DF2, RPBE and ωB97M-V are such single points on r²SCAN+rVV10's structures, and not those methods' own minima or saddles. RPBE has no dispersion term, so can put a state that dispersion binds, as it does a large adsorbed molecule, far too high.", "search": "Paths were searched with the potential PET-MAD (PET-MAD-S 1.6, learned from r²SCAN without spin), with D3(BJ) added. From 16 choices of reacting atoms it relaxed 220 poses with the bonds half made, tried to climb from 41 of them to saddles, and drove the bonds from 20 other starts, and found 11 paths, repeats included. The choices were of these sorts: at an OH bonded to three Y, with that group's own hydrogen; at an OH bonded to three Y, with the proton of a neighbour, an OH bonded to three Y; at an O atom bonded to four Y, with the proton of a neighbour, an OH bonded to three Y; at an OH bonded to three Y, with that group's own hydrogen, from a start that also touches an O atom bonded to four Y; at an OH bonded to three Y, with that group's own hydrogen, from a start that also touches an OH bonded to three Y; at an OH bonded to three Y, with that group's own hydrogen, from a start that also touches an O atom bonded to three Y. A second learned potential made 163 further searches for saddles and relaxed 200 poses of the adsorbed gas. 4 of the lowest paths were then tried in DFT. The record gives one that runs downhill from the gas if there is one, and otherwise the lowest, preferring those without side reactions. Each saddle has a negative curvature in DFT, and was followed down on both sides. A lower path, or another reaction altogether, may exist. Any barrier between the gas and the path's start wasn't searched for in DFT.", "zero_point_terms": "They are harmonic, from the vibrations of 10 atoms at and around the reacting bonds, with all the others held. Each is for r²SCAN+rVV10's own states, and needn't suit a method whose value is between others.", "warnings": "The optimiser's points go through the program's interface for dynamics, which can warn of a trajectory's energy whenever the search jumps to an unrelated structure. A real change of electronic state at a given structure shows against its single point, and is then listed as a doubt."}, "known_errors": ["This sort of step missed our check against measurements. Against 4 measured apparent activation energies, of silanes with silica's OH and of water with Al–CH₃, with zero-point terms added, r²SCAN+rVV10 was off by 0.27 eV on average (31% of their mean size), and too low in 2. On the same structures the error was 0.26 eV (30%) in HSE06-D3(BJ), 0.28 eV (33%) in rev-vdW-DF2, 0.48 eV (56%) in RPBE. Of 5 differences over 0.3 eV between those cases, r²SCAN+rVV10 had the right sign in 3, and was off by 0.45 eV (55%) on average. One reference was measured in supercritical CO₂, and one is our slope through two measured rates. No barrier of a metal precursor, or on a nitride, was checked. As a rough test of energies, one molecule's ligand exchanges in r²SCAN+rVV10 released this share of a whole cycle's measured heat, which includes the film's condensation: 72% for Al₂O₃.", "In 97 random steps of this kind, searched with one potential, a second search with twice the tries found a path more than 0.1 eV lower, or one with no barrier, in 16, where barriers averaged 0.9 eV. Three slower ones hadn't ended, and neither search can find a mechanism that wasn't among its routes.", "On our structures, mostly of non-metals, VASP's single points repeated 133 of r²SCAN+rVV10's barriers to 0.008 eV on average (1% of their mean size), and 159 reaction energies to 0.012 eV (1%). A finer k-mesh moved such values by under 0.01 eV on average (under 1%), and by 0.17 eV at most.", "Energies are electronic ones, extrapolated to no smearing, with no zero-point, thermal or entropy terms and no spin–orbit coupling. They hold for this slab and coverage, and the slab's size wasn't varied for this case."], "doubts": ["Some of these results are doubtful; see the notes after them."], "reacting_bonds": {"site_and_mechanism": "at an OH bonded to three Y, with that group's own hydrogen", "bonds_to_form": ["H138–Cl143", "Mo139–O132"], "bonds_to_break": ["O132–H138"], "bonds_free_to_break_or_stay": ["Mo139–Cl143"]}, "outcome": "One saddle was found on the path.", "values": [{"quantity": "barrier", "definition": "The energy of the saddle less that of the adsorbed complex. The path itself starts 1.39 eV above the latter, and no barrier between those two was calculated.", "eV": {"r²SCAN+rVV10": 1.91, "HSE06-D3(BJ)": 1.82, "rev-vdW-DF2": 1.75, "RPBE": 1.39, "ωB97M-V": 2.03}, "agreement": "The slab's 4 methods with dispersion span 0.28 eV, or 15% of r²SCAN+rVV10's value.", "zero_point_term_to_add_eV": {"r²SCAN+rVV10": -0.08}}, {"quantity": "saddle's energy from the gas"}, {"quantity": "reverse barrier", "definition": "The energy of the saddle less that of the path's end.", "eV": {"r²SCAN+rVV10": 0.44, "HSE06-D3(BJ)": 0.5, "rev-vdW-DF2": 0.49, "RPBE": 0.53, "ωB97M-V": 0.53}, "agreement": "The slab's 4 methods with dispersion span 0.09 eV, or 20% of r²SCAN+rVV10's value.", "zero_point_term_to_add_eV": {"r²SCAN+rVV10": 0.0}}, {"quantity": "adsorption energy", "definition": "The energy of the adsorbed complex less that of the reactants apart. It's negative where the gas binds, before it reacts. Only places near the reacting sites were searched.", "eV": {"r²SCAN+rVV10": -3.02, "HSE06-D3(BJ)": -3.11, "rev-vdW-DF2": -2.6, "RPBE": -1.33, "ωB97M-V": -2.9}, "agreement": "The slab's 4 methods with dispersion agree on the sign, and span 0.51 eV, or 17% of r²SCAN+rVV10's value. RPBE, without dispersion, has the same sign as r²SCAN+rVV10.", "zero_point_term_to_add_eV": {"r²SCAN+rVV10": 0.04}}, {"quantity": "reaction energy", "definition": "The energy of the products apart less that of the reactants apart. It's negative where the step releases energy. The surface after was relaxed from this path's end, and may not be in its lowest form.", "eV": {"r²SCAN+rVV10": -1.12, "HSE06-D3(BJ)": -1.33, "rev-vdW-DF2": -0.96, "RPBE": -0.4, "ωB97M-V": -1.06}, "agreement": "The slab's 4 methods with dispersion agree on the sign, and span 0.37 eV, or 33% of r²SCAN+rVV10's value. RPBE, without dispersion, has the same sign as r²SCAN+rVV10.", "zero_point_term_to_add_eV": {"r²SCAN+rVV10": -0.08}}, {"quantity": "reaction energy to the lowest product found", "definition": "The same equation's energy, to the lowest product of a separate search over sites and conformers, which a learned potential proposed and DFT relaxed. No path to that product was calculated. This case's series take this value. Its route or site, before it relaxed: at an OH bonded to three Y, with that group's own hydrogen. In it O132 is bonded to Mo139 and Y116; Mo139 is bonded to O141, O140, O132 and Cl143.", "eV": {"r²SCAN+rVV10": -1.41, "HSE06-D3(BJ)": -1.65, "rev-vdW-DF2": -1.24, "RPBE": -0.68, "ωB97M-V": -1.36}, "agreement": "The slab's 4 methods with dispersion agree on the sign, and span 0.41 eV, or 29% of r²SCAN+rVV10's value. RPBE, without dispersion, has the same sign as r²SCAN+rVV10."}, {"quantity": "reaction energy before anything leaves", "definition": "The energy of the path's end less that of the reactants apart.", "eV": {"r²SCAN+rVV10": -1.55, "HSE06-D3(BJ)": -1.78, "rev-vdW-DF2": -1.35, "RPBE": -0.47, "ωB97M-V": -1.4}, "agreement": "The slab's 4 methods with dispersion agree on the sign, and span 0.43 eV, or 28% of r²SCAN+rVV10's value. RPBE, without dispersion, has the same sign as r²SCAN+rVV10.", "zero_point_term_to_add_eV": {"r²SCAN+rVV10": -0.04}}, {"quantity": "desorption energy of what leaves", "definition": "The energy of the products apart less that of the path's end. It includes the surface's relaxation afterwards, and no barrier to it was searched for.", "eV": {"r²SCAN+rVV10": 0.43, "HSE06-D3(BJ)": 0.45, "rev-vdW-DF2": 0.39, "RPBE": 0.08, "ωB97M-V": 0.35}, "agreement": "The slab's 4 methods with dispersion agree on the sign, and span 0.10 eV, or 23% of r²SCAN+rVV10's value. RPBE, without dispersion, has the same sign as r²SCAN+rVV10.", "zero_point_term_to_add_eV": {"r²SCAN+rVV10": -0.05}}], "rate_constants": {"about": "log₁₀ of rates in s⁻¹ over one saddle at one site, by harmonic transition-state theory. Each takes its method's energies, and r²SCAN+rVV10's quantum vibrations of the atoms that the zero-point terms cover, with those under 50 cm⁻¹ raised to that. The spread is that of the methods with dispersion. It isn't the whole error, since tunnelling, other paths, anharmonic motion and the other atoms' entropy are left out. None is given where a barrier is too low for the theory, or from a molecule that the method binds by under 3kT. They haven't been checked against measurements, and aren't rates of growth or etching.", "tables": [{"of": "From the adsorbed complex over the saddle. The molecule can desorb instead, so this doesn't rank gases by how readily they react.", "rates": [{"celsius": 100, "log10_per_second": {"r²SCAN+rVV10": -11.4, "HSE06-D3(BJ)": -10.2, "rev-vdW-DF2": -9.2, "RPBE": -4.4, "ωB97M-V": -13.0}, "spread_in_decades": 3.8}, {"celsius": 200, "log10_per_second": {"r²SCAN+rVV10": -6.2, "HSE06-D3(BJ)": -5.2, "rev-vdW-DF2": -4.4, "RPBE": -0.6, "ωB97M-V": -7.5}, "spread_in_decades": 3.1}, {"celsius": 300, "log10_per_second": {"r²SCAN+rVV10": -2.8, "HSE06-D3(BJ)": -2.0, "rev-vdW-DF2": -1.3, "RPBE": 1.8, "ωB97M-V": -3.9}, "spread_in_decades": 2.6}, {"celsius": 400, "log10_per_second": {"r²SCAN+rVV10": -0.4, "HSE06-D3(BJ)": 0.3, "rev-vdW-DF2": 0.8, "RPBE": 3.5, "ωB97M-V": -1.3}, "spread_in_decades": 2.1}]}, {"of": "Backwards from the path's end over the saddle. The molecule can desorb instead, so this doesn't rank gases by how readily they react.", "rates": [{"celsius": 100, "log10_per_second": {"r²SCAN+rVV10": 6.3, "HSE06-D3(BJ)": 5.6, "rev-vdW-DF2": 5.7, "RPBE": null, "ωB97M-V": 5.1}, "spread_in_decades": 1.2}, {"celsius": 200, "log10_per_second": {"r²SCAN+rVV10": 7.6, "HSE06-D3(BJ)": 7.0, "rev-vdW-DF2": 7.0, "RPBE": null, "ωB97M-V": 6.6}, "spread_in_decades": 1.0}, {"celsius": 300, "log10_per_second": {"r²SCAN+rVV10": 8.4, "HSE06-D3(BJ)": 7.9, "rev-vdW-DF2": 7.9, "RPBE": null, "ωB97M-V": 7.6}, "spread_in_decades": 0.8}, {"celsius": 400, "log10_per_second": {"r²SCAN+rVV10": 8.9, "HSE06-D3(BJ)": 8.5, "rev-vdW-DF2": 8.6, "RPBE": null, "ωB97M-V": 8.3}, "spread_in_decades": 0.6}]}]}, "states": {"about": "All of these are r²SCAN+rVV10's, unless a key names another method. An atom's number is its place in the cell, and a bonded neighbour is any atom within about 1.3 times the sum of the covalent radii, which at a saddle can be a mere contact. Energies count from the surface before the step, with any arriving gas far away. An imaginary wavenumber is from DFT's curvature along a direction that the optimiser's model gave, so its size is a lower limit. Stiff vibrations are the harmonic ones above 1300 cm⁻¹, of the atoms around the reacting bonds alone. A slab's gap and edges are those of the whole thin slab at its k-points, surface states and underside included, so they aren't the material's own. Where a molecule has no bound empty level, its LUMO is a state of its box. The dipole is the whole cell's, and is positive where its positive end is on top.", "in_order": [{"state": "the surface before the step", "is": "a minimum", "lengths_Å": {"O132–H138": 0.96}, "stiff_vibrations_per_cm": [3836], "bonded_neighbours_Å": {"O132": "H138 0.96, Y116 2.41, Y111 2.50, Y102 2.79", "H138": "O132 0.96"}, "bader_charges_e": {"O132": -1.35, "H138": 0.54}, "gap_eV": {"r²SCAN+rVV10": 3.87, "HSE06-D3(BJ)": 4.67}, "band_edges_from_the_vacuum_eV": {"r²SCAN+rVV10": {"highest_filled": -5.13, "lowest_empty": -1.26}, "HSE06-D3(BJ)": {"highest_filled": -5.8, "lowest_empty": -1.14}}, "dipole_e_Å": 0.03}, {"state": "the arriving gas", "is": "a molecule of MoO₂Cl₂", "lengths_Å": {"Mo139–Cl143": 2.25}, "bonded_neighbours_Å": {"Mo139": "O140 1.68, O141 1.68, Cl143 2.25, Cl142 2.25", "Cl143": "Mo139 2.25"}, "bader_charges_e": {"Mo139": 2.46, "Cl143": -0.48}, "homo_lumo_gap_eV": {"r²SCAN+rVV10": 4.18, "HSE06-D3(BJ)": 5.28}}, {"state": "the adsorbed complex", "is": "a minimum off the path, the lowest that was found with the gas whole, which may lie at another site", "energy_eV": -3.02, "lengths_Å": {"Mo139–Cl143": 2.35, "Mo139–O123": 1.88, "O141–Y102": 2.43}, "stiff_vibrations_per_cm": [3825], "bonded_neighbours_Å": {"Y102": "O101 2.14, O95 2.25, O99 2.28, O79 2.29, O141 2.43, O123 2.51, O132 2.77", "O123": "Mo139 1.88, Y107 2.35, Y102 2.51, Y110 2.54", "Mo139": "O140 1.72, O141 1.74, O123 1.88, Cl143 2.35, Cl142 2.42", "O141": "Mo139 1.74, Y102 2.43", "Cl143": "Mo139 2.35"}, "bader_charges_e": {"Y102": 2.22, "O123": -1.23, "Mo139": 2.6, "O141": -0.97, "Cl143": -0.56, "sum over the atoms from the gas": -0.48}, "gap_eV": {"r²SCAN+rVV10": 1.99, "HSE06-D3(BJ)": 2.99}, "dipole_e_Å": -1.07, "other_bonds_since_the_reactants": "Y102–O141, Y110–O140 and O123–Mo139 formed"}, {"state": "the path's start", "is": "a minimum", "energy_eV": -1.63, "lengths_Å": {"H138–Cl143": 2.34, "Mo139–O132": 2.02, "O132–H138": 0.96, "Mo139–Cl143": 2.38}, "other_bonds_since_the_reactants": "Y111–O141 and Y113–O140 formed, and Y102–O132 and Y111–O132 parted"}, {"state": "the saddle", "is": "a saddle", "energy_eV": -1.11, "lengths_Å": {"H138–Cl143": 1.67, "Mo139–O132": 1.87, "O132–H138": 1.1, "Mo139–Cl143": 3.07}, "angles_deg": {"O132–H138–Cl143": 156, "Mo139–Cl143–H138": 47, "H138–O132–Mo139": 97, "Cl143–Mo139–O132": 61}, "imaginary_wavenumber_per_cm": 174, "stiff_vibrations_per_cm": [1712], "bonded_neighbours_Å": {"O132": "H138 1.10, Mo139 1.87, Y116 2.40", "H138": "O132 1.10, Cl143 1.67", "Mo139": "O140 1.69, O141 1.71, O132 1.87, Cl142 2.25", "Cl143": "H138 1.67"}, "bader_charges_e": {"O132": -1.16, "H138": 0.57, "Mo139": 2.59, "Cl143": -0.7}, "gap_eV": {"r²SCAN+rVV10": 1.73, "HSE06-D3(BJ)": 2.73}, "dipole_e_Å": -0.86, "other_bonds_since_the_reactants": "Y111–O141 and Y113–O140 formed, and Y102–O132 and Y111–O132 parted"}, {"state": "the path's end", "is": "a minimum", "energy_eV": -1.55, "lengths_Å": {"H138–Cl143": 1.33, "Mo139–O132": 1.77, "O132–H138": 1.69, "Mo139–Cl143": 4.18}, "stiff_vibrations_per_cm": [2316], "bonded_neighbours_Å": {"O132": "Mo139 1.77, Y116 2.43", "H138": "Cl143 1.33", "Mo139": "O140 1.71, O141 1.73, O132 1.77, Cl142 2.26", "Cl143": "H138 1.33"}, "bader_charges_e": {"O132": -1.05, "H138": 0.4, "Mo139": 2.58, "Cl143": -0.43}, "gap_eV": {"r²SCAN+rVV10": 2.16, "HSE06-D3(BJ)": 3.14}, "dipole_e_Å": -0.57, "other_bonds_since_the_reactants": "Y111–O141 and Y113–O140 formed, and Y102–O132 and Y111–O132 parted"}, {"state": "the surface after the step", "is": "a minimum", "lengths_Å": {"Mo139–O132": 1.75}, "bonded_neighbours_Å": {"O132": "Mo139 1.75, Y116 2.37", "Mo139": "O140 1.71, O141 1.73, O132 1.75, Cl142 2.27"}, "bader_charges_e": {"O132": -1.02, "Mo139": 2.58}, "gap_eV": {"r²SCAN+rVV10": 2.49, "HSE06-D3(BJ)": 3.47}, "band_edges_from_the_vacuum_eV": {"r²SCAN+rVV10": {"highest_filled": -5.55, "lowest_empty": -3.06}, "HSE06-D3(BJ)": {"highest_filled": -6.21, "lowest_empty": -2.74}}, "dipole_e_Å": -0.44, "other_bonds_since_the_reactants": "Y111–O141 and Y113–O140 formed, and Y102–O132 and Y111–O132 parted"}, {"state": "the leaving gas", "is": "a molecule of HCl", "lengths_Å": {"H138–Cl143": 1.28}, "stiff_vibrations_per_cm": [2968], "bonded_neighbours_Å": {"H138": "Cl143 1.28", "Cl143": "H138 1.28"}, "bader_charges_e": {"H138": 0.29, "Cl143": -0.29}, "homo_lumo_gap_eV": {"r²SCAN+rVV10": 7.77, "HSE06-D3(BJ)": 8.29}}]}, "structures": {"about": "Positions in Å of the reacting groups and the atoms that hold them, with the vacuum along +z. The slab is periodic in its plane, so two bonded atoms may be printed a cell apart. The minima and saddles are r²SCAN+rVV10's.", "the path's start": "Y111 -3.72 6.40 14.39; Y113 -7.32 6.55 14.63; Y116 -5.91 9.79 14.54; O132 -5.34 9.46 16.83; H138 -5.80 10.04 17.44; Mo139 -5.20 7.64 17.69; O140 -6.59 6.91 17.06; O141 -3.91 7.41 16.57; Cl142 -4.48 6.12 19.26; Cl143 -5.76 9.03 19.55", "the saddle": "Y111 -3.73 6.38 14.41; Y113 -7.33 6.55 14.63; Y116 -5.91 9.82 14.45; O132 -5.14 9.49 16.70; H138 -5.92 10.01 17.27; Mo139 -5.28 7.84 17.57; O140 -6.65 6.99 17.07; O141 -3.97 7.06 16.79; Cl142 -4.90 7.63 19.77; Cl143 -7.15 10.14 18.40", "the path's end": "Y111 -3.72 6.39 14.40; Y113 -7.32 6.55 14.64; Y116 -5.93 9.82 14.51; O132 -5.55 9.48 16.89; H138 -6.70 10.44 17.66; Mo139 -5.25 7.85 17.50; O140 -6.58 6.87 17.05; O141 -3.85 7.27 16.66; Cl142 -4.94 7.85 19.74; Cl143 -7.47 11.29 18.32"}, "notes_on_the_results": {"doubts": ["The path's start lies 1.39 eV above the adsorbed complex. No path up to it was converged, so a higher saddle may lie there. Or a much easier way may start from that complex.", "Another proposed path, which might be lower, came to nothing in DFT. It reacted in another way first."]}, "run_times": ["search for the step's paths with the learned potential PET-MAD and D3(BJ) (143 atoms): 11,123 s on 16 vCPUs (AMD EPYC).", "first guesses at the step's saddles with the learned potential PET-MAD and D3(BJ) (143 atoms): 710 s on 16 vCPUs (AMD EPYC).", "searches for saddles and their ends with a learned potential, and not DFT, 3 runs (143 atoms): 38 to 434 s each on one shared H100.", "turning groups about their bonds, with no energies: 2 s on 4 vCPUs (Intel Xeon).", "relaxations with a learned potential, and not DFT, 2 runs (141 to 143 atoms): 38 to 61 s each on one shared H100.", "checks of the proposed structures with the learned potential PET-MAD and D3(BJ), 2 runs (143 atoms): 34 to 446 s each on 8 vCPUs (AMD EPYC, Intel Xeon).", "r²SCAN+rVV10 relaxation in our DFT code, with the learned potential PET-MAD choosing the steps, 10 runs (138 to 143 atoms): 52 to 168 s each on 16 vCPUs (AMD EPYC).", "r²SCAN+rVV10 single point in our DFT code, with a search for lower electronic states, 13 runs (138 to 143 atoms): 114 to 226 s each on 16 vCPUs (AMD EPYC, Intel Xeon).", "r²SCAN+rVV10 relaxation of a molecule in our DFT code, with the learned potential PET-MAD choosing the steps, 2 runs (2 to 5 atoms): 17 to 20 s each on 8 vCPUs (AMD EPYC).", "r²SCAN+rVV10 single point of a molecule in our DFT code, with a search for lower electronic states, 2 runs (2 to 5 atoms): 25 s each on 8 vCPUs (AMD EPYC).", "r²SCAN+rVV10 search for saddles and their ends in our DFT code, with the learned potential PET-MAD choosing the steps (143 atoms): 6,499 s on 16 vCPUs (AMD EPYC).", "search for the lowest product with the learned potential PET-MAD and D3(BJ) (143 atoms): 520 s on 16 vCPUs (Intel Xeon).", "rev-vdW-DF2 single point in our DFT code, with a search for lower electronic states, 2 runs (138 to 141 atoms): 83 to 287 s each on 16 vCPUs (AMD EPYC, Intel Xeon).", "RPBE single point in our DFT code, with a search for lower electronic states, 2 runs (138 to 141 atoms): 46 to 62 s each on 16 vCPUs (AMD EPYC).", "HSE06-D3(BJ) single point in our DFT code, with a search for lower electronic states, 2 runs (138 to 141 atoms): 20 to 23 s each on one H200.", "ωB97M-V single point in our DFT code, with a search for lower electronic states, 2 runs (138 to 141 atoms): 56 to 70 s each on one H200.", "rev-vdW-DF2 single point of a molecule in our DFT code, with a search for lower electronic states, 2 runs (2 to 5 atoms): 18 to 19 s each on 8 vCPUs (AMD EPYC, Intel Xeon).", "RPBE single point of a molecule in our DFT code, with a search for lower electronic states, 2 runs (2 to 5 atoms): 9 to 13 s each on 8 vCPUs (AMD EPYC).", "HSE06-D3(BJ) single point of a molecule in our DFT code, with a search for lower electronic states, 2 runs (2 to 5 atoms): 17 to 19 s each on 8 vCPUs (AMD EPYC).", "ωB97M-V single point of a molecule in our DFT code, with a search for lower electronic states, 2 runs (2 to 5 atoms): 39 to 42 s each on 8 vCPUs (AMD EPYC).", "rev-vdW-DF2 single points on 4 structures in our DFT code, with a search for lower electronic states (143 atoms): 353 s on 16 vCPUs (AMD EPYC).", "RPBE single points on 4 structures in our DFT code, with a search for lower electronic states (143 atoms): 187 s on 16 vCPUs (AMD EPYC).", "HSE06-D3(BJ) single points on 4 structures in our DFT code, with a search for lower electronic states (143 atoms): 79 s on one H200.", "ωB97M-V single points on 4 structures in our DFT code, with a search for lower electronic states (143 atoms): 292 s on one H200.", "r²SCAN+rVV10 force constants by finite differences in our DFT code, 5 runs (138 to 143 atoms): 579 to 683 s each on 16 vCPUs (AMD EPYC).", "r²SCAN+rVV10 force constants by finite differences in our DFT code, 2 runs (2 to 5 atoms): 37 to 70 s each on 8 vCPUs (AMD EPYC)."]}